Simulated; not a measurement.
{"film": "amorphous In–Ga–Zn oxide (In:Ga:Zn = 2:2:1)", "defect": "one added H", "method": "Plane-wave PAW DFT in VASP 6.6.1, with the potentials In_d, Ga_d_GW, Zn, O and H, at 450 eV, in a periodic amorphous cell of about 72 metal atoms, made self-consistent at the one k-point (¼, ¼, ¼). Each run begins with a rough one in PBEsol, which in a charged cell gives a BRMIX warning, as it starts from neutral atoms. Every run is a single point at a structure that r²SCAN relaxed in our DFT code, in a cell that a learned potential had quenched. A defect's structure is a minimum from a search about one site. It needn't be the lowest there, nor its charge the stable one. The cell has one defect for about 100 O, and a uniform background cancels any charge. Its O are matched to the perfect film's by the least movement, which also names any vacant site, and a distance from the defect is from the nearest of that site and its H. r²SCAN and LAK are meta-GGAs, and HSE06 is a screened hybrid. A shift is a core electron's binding energy, as XPS sees it, less its element's mean in the perfect cell. An initial-state shift has no hole, and is that of the depth of r²SCAN's 1s level, for the metals too. A shift with the hole comes from the cost in total energy of taking an electron from one atom's O 1s, In 3d, Ga 2p or Zn 2p shell and out of the cell, while the valence electrons relax, without spin, and the atoms and the other core electrons are held. That cost less the 1s level's depth is set against its mean over eight O, or two atoms of that metal, drawn at random from the perfect cell, and the difference is added to the initial-state shift. A defect's cell is aligned with the perfect one on the levels of the half of the atoms that lie furthest from the defect. The atoms described are any hydroxyl's O, the nearest metal to any H on metal and, where electrons are trapped, the nearby metal or pair of metals whose spheres gain most s electrons in r²SCAN. Beside an H, those must also match the metals that hold the electrons in our DFT code. If that leaves no O or no metal, the most changed one is added, which is that within 4 Å whose 1s level the defect moves most, up or down. In, Ga and Zn count as bonded to O within 2.65, 2.35 and 2.5 Å, and to H within 2.45, 2.2 and 2.25, and H to O within 1.3.", "film's_making": "The film is modelled by 8 cubic, periodic and stoichiometric cells of 168 atoms, with no surface and no hydrogen of their own. A learned potential cooled each from a melt, at 10 K/ps from 1,900 to 700 K, at no pressure. r²SCAN relaxed the cells to zero pressure, though a cube keeps a shear stress of about 1 GPa, and aged them: it put a vacancy (neutral, and +2) or a proton at each O, or a hydride beside each metal atom, relaxed, undid that and relaxed again, and kept any form that was over 0.04 eV lower with no O–O or metal–metal bond. A wider search can still find lower ones. A sputtered or ALD film isn't made so, and its structure may differ.", "known_errors": "An initial-state shift can have the wrong sign beside a defect: in our first 450 or so defects, r²SCAN's hole added 0.4 to 1.0 eV at a hydroxyl, and took 0.3 to 1.0 eV from a metal with trapped electrons, 0.2 ± 0.1 from a hydride's metal and 0.1 ± 0.2 from an O beside a vacancy. Beside a charged defect that was alone, with no free carriers, the shifts would be roughly 0.2 eV higher for each positive charge and lower for each negative one, which can be 100% of them, and that isn't added. The few drawn atoms leave the zero of the shifts with a hole unsure by about 0.04 eV, or 8% of a shift of 0.5 eV. In five defects' cells, a cutoff of 600 eV or four k-points moved r²SCAN's shifts by at most 0.01 eV, or 2% of their mean size. Between gases, such shifts were within about 5% of those of PySCF with all electrons, though each metal had only two or three gases. No larger cell was tried, and no second code has repeated a film.", "lab_check": "Against hydroxyls' measured O 1s shifts in eight crystalline hydroxides and oxyhydroxides, r²SCAN's were 14% (0.16 eV) off on average, mostly too small, which passes our bar of 25%. LAK's and HSE06's were 12% off. In amorphous InGaZnO₄, ZnGa₂O₄ and ZnAl₂O₄, seven separations of O 1s from a metal's line, less the same in that metal's own oxide, were 92% (0.23 eV) off in r²SCAN, which misses that bar, though the sources themselves scatter by 0.1 to 0.3 eV. The shifts of metal–metal bonds in GaSe and InSe had the right sign and were 33% too small, but are too few for a test. No shift at a vacancy or a hydride was checked.", "series": "XPS shifts: added H atoms in amorphous In–Ga–Zn oxide (In:Ga:Zn = 2:2:1)", "cell": {"name": "cell 4, site 114", "atoms_with_no_defect": "In28 Ga28 Zn14 O98", "side_Å": 13.07, "film's_density_g/cm³": 5.88}, "charge": "−1", "hydrogen_is": "a hydroxyl", "atoms_within_4_Å_of_the_defect_or_described_below,_by_their_numbers_in_this_cell,_xyz_in_Å": "H 168: 0.00 0.00 0.00; O 104: 0.85 -0.26 0.38; Zn 68: -0.02 -1.69 1.44; O 151: -1.50 -1.76 0.09; O 164: 0.71 1.63 -1.64; In 9: 1.12 2.19 0.53; In 27: 2.13 -0.21 -1.49; Ga 29: -1.12 -1.67 -1.73; Zn 66: -1.33 1.60 -1.70; O 114: 0.55 -1.33 -2.43; O 89: -2.04 2.13 0.04; O 135: -2.02 -0.22 -2.29; O 166: -1.06 -1.01 3.00; O 143: 3.25 1.20 0.08; Zn 57: -3.28 -1.02 0.50; Zn 63: 0.17 0.20 3.82", "about_this_form": ["Its H is bonded as at charge +1, and metals nearby trap the two further electrons. Except in Ga-rich films with no In, such forms nearly always lie over their site's form at +1 in HSE06, even with the Fermi level at the conduction edge.", "The film doesn't go back once this defect is undone, so its changes include a lasting rearrangement."], "atoms": [{"line": "O 1s of atom 104", "is": "a hydroxyl's O", "neighbours_(and_how_many_O_each_metal_has)": "Zn at 1.99 Å (4 O), In at 2.26 Å (6 O), In at 2.47 Å (4 O); H at 0.969 Å", "from_the_defect_Å": 0.97, "in_the_perfect_film": "Zn at 1.91 Å (4 O), In at 2.08 Å (5 O), In at 2.09 Å (5 O)", "moved_from_there_Å": 0.23, "initial-state_shift_in_r²SCAN_eV": 1.25, "of_which_the_change_from_the_perfect_film_eV": 1.69, "shift_with_the_hole_eV": {"r²SCAN": 1.72, "LAK": 1.83, "HSE06": 1.76}}, {"line": "In 3d of atom 9", "is": "a metal with a share of the trapped electrons", "neighbours": "O at 2.19, 2.28, 2.39 and 2.47 Å; nearest metal In at 2.80 Å", "from_the_defect_Å": 2.52, "in_the_perfect_film": "O at 2.02, 2.08, 2.15, 2.17 and 2.27 Å; nearest metal Ga at 3.02 Å", "moved_from_there_Å": 0.39, "s_electrons_gained_in_r²SCAN": 0.25, "initial-state_shift_in_r²SCAN_eV": 0.64, "of_which_the_change_from_the_perfect_film_eV": 0.43, "shift_with_the_hole_eV": {"r²SCAN": 0.02, "LAK": 0.03, "HSE06": 0.0}}], "other_atoms_within_4_Å": {"columns": "the atom (and its neighbours), its distance from the defect in Å, its initial-state shift in r²SCAN, and the change in that from the perfect film, in eV", "rows": ["Zn 68 (4 O) 2.22 0.13 0.53", "O 151 (GaZn3) 2.32 0.60 0.23", "O 164 (In2GaZn, was InGaZn) 2.41 0.55 0.16", "In 27 (6 O, was 5 O) 2.60 0.68 0.37", "Ga 29 (4 O) 2.65 0.07 0.22", "Zn 66 (4 O) 2.69 0.10 0.29", "O 114 (InGa2) 2.83 0.23 0.10", "O 89 (InGaZn) 2.95 -0.17 0.10", "O 135 (Ga2Zn) 3.06 -0.06 0.11", "O 166 (InGaZn2, was GaZn2) 3.34 0.18 0.26", "O 143 (In2Ga2) 3.46 0.93 0.22", "Zn 57 (4 O) 3.47 0.39 0.16", "Zn 63 (4 O) 3.82 -0.12 -0.09"]}, "initial-state_shifts_in_r²SCAN_of_the_cell's_97_O_other_than_a_hydroxyl's": {"mean_change_from_the_perfect_film_of_the_7_within_4_Å_eV": 0.17, "greatest_eV": {"here": 0.93, "at_the_same_sites_in_the_perfect_film": 0.83}, "number_over_+0.8_eV": {"here": 1, "at_the_same_sites_in_the_perfect_film": 1}}, "rough_addition_to_the_shifts_beside_the_defect_if_it_were_alone,_with_no_background_or_free_carriers,_as_a_point_charge_in_the_film's_calculated_static_permittivity_eV": -0.21, "mean_seconds_for_one_hole_on_16_vCPUs,_with_the_last_two_starting_from_r²SCAN's_orbitals": {"the start in PBEsol": 258, "r²SCAN": 477, "LAK": 530, "HSE06": 2695}, "run_times": ["r²SCAN ground state, with core levels and field gradients, in VASP, 2 runs (168 to 169 atoms): 670 to 697 s each on 16 vCPUs (AMD EPYC).", "single points with a core hole in r²SCAN, then LAK, then HSE06, in VASP, 2 runs (169 atoms): 3,586 to 4,339 s each on 16 vCPUs (AMD EPYC).", "LAK ground state, with core levels and field gradients, in VASP (169 atoms): 893 s on 16 vCPUs (Intel Xeon).", "HSE06 ground state, with core levels and field gradients, in VASP (169 atoms): 2,358 s on 16 vCPUs (AMD EPYC)."]}